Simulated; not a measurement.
{"material": "amorphous SiO₂/largely crystalline HfO₂ with an oxide layer of 50% Mg and 50% Sm", "family": "dipole layers between amorphous silica and largely crystalline hafnia", "design": {"dopant": "Mg", "codopant": "Sm", "share": 50}, "added_cations_1e14_per_cm2": {"Mg": 3.63, "Sm": 3.63}, "method": "Learned potentials made this structure. NEP89 quenched the two films, and PET-MAD relaxed them, and then, with every mass set to 25 u, melted the middle of the stack at 5000 K, held it at 3200 K for 4.5 ps, cooled it to 1400 K in 9 ps and then to 100 K, and relaxed it. r²SCAN in our DFT code at 500 eV (PAW, Γ point, dipole correction) then relaxed it for up to 12 steps, towards 0.12 eV/Å. Atoms tagged 0 stayed where the potentials put them, and those tagged 2 moved as one body. The undoped stacks' and crystalline oxides' values were calculated beforehand in our DFT code, with the same PAW files. A threshold shift is the vacuum step of a blank, which is the same stack with a layer of HfO₂, less this stack's. The learned potential is poor for open 4f shells, so it melted Y in place of Sm, and only the DFT relaxation tells the two apart. There Sm is trivalent, with its 4f electrons held in the core, so their levels are left out of the gap.", "check_against_measurements": "This method missed its check: for six elements, differences between mean shifts were 0.32 V off, where 0.25 was allowed and predicting no change gives 0.44. That supports a large change's direction, and not its size. The other quantities are unchecked. No measured shift was compared for Sm.", "limits": "There is no silicon channel, gate metal or fixed charge, and the layer was put at the interface by hand. The potentials have no explicit long-range electrostatics. PET-MAD's energies favour large dipoles more than r²SCAN's do, so it probably exaggerates differences between layers. The slab's free faces can set its gap. The melt's height is fixed by an assumed volume for each oxide, which the added thickness mostly repeats.", "note": "This is one small glass. Its step scatters from glass to glass by 0.6 to 1.2 V, depending on the layer, so only the mean of many is a prediction. A state's shares are as our DFT code divides it among the atoms, and another division would give other shares.", "caution": "Some of these results are doubtful; see the notes after them.", "zero_of_the_shifts": "The blank only adds HfO₂ to HfO₂, which should shift nothing, yet its vacuum step lies 0.26 ± 0.05 V from that of the stack with no layer, for an unknown cause. So the zero of these shifts is unsure by about that much, and those from the blank were mostly more negative than the measured ones.", "threshold_shift_of_all_cells_V": {"mean": -0.436, "standard_error": 0.072, "cells": 128, "mean_from_the_stack_with_no_layer": -0.172}, "r2SCAN": {"vacuum_step_hafnia_less_silica_eV": -1.212, "slab_gap_eV": 4.416, "highest_filled_state_shares": {"O": 0.95, "Si": 0.0, "Hf": 0.04, "Mg": 0.0, "Sm": 0.0}, "lowest_empty_state_shares": {"O": 0.55, "Si": 0.05, "Hf": 0.28, "Mg": 0.07, "Sm": 0.04}, "threshold_shift_V": -0.333, "largest_force_left_eV_per_angstrom": 0.114, "dopants": {"Mg": {"effective_coordination_number": 3.54, "oxygen_bond_angstrom": 1.959, "share_of_its_oxygens_on_Si": 0.83, "share_of_its_oxygens_on_Hf": 0.17}, "Sm": {"effective_coordination_number": 5.81, "oxygen_bond_angstrom": 2.351, "share_of_its_oxygens_on_Si": 0.5, "share_of_its_oxygens_on_Hf": 0.64}}, "Si_O_Si_bridges": 40, "oxygens_on_one_Si": 16, "O_O_bonds": 0}, "structure_from_the_learned_potentials": {"cell_angstrom": [10.5, 10.5, 29.0], "elements": "O Si Si Si O O O Si O O O O O O O Si O O Si Si O O Si O O Si O O Si O Si O Si O Si O O O Si O O O O O Si Si O O O Si O O O O Si O O Si O O O O O Si O Si O Si Si Si O O O O O Hf O Hf O O Hf Hf Hf Hf Hf O O O Hf O O O O Hf O Hf O O O O O O O O O O O O O Hf O Hf Hf O Hf Hf O O O O Hf Hf O O O Hf O O Hf O Hf Hf Hf O O O Hf O O O O Hf O O Mg O O Sm Sm O Mg O Mg Sm O O Mg O Sm O O O", "tags": "111010100110101011000100100011101000011111101111011010101000010100111010111121111111212121222221221212221222122122211111211122211122221122122121111111111111111111", "positions_angstrom": [[9.326, 5.19, 13.28], [7.531, 9.244, 10.415], [2.746, 5.705, 14.563], [6.634, 8.382, 7.605], [8.152, 9.042, 16.023], [3.826, 2.789, 8.92], [9.112, 9.098, 10.132], [9.465, 2.589, 8.373], [0.504, 2.255, 7.909], [6.837, 6.589, 13.327], [0.803, 8.092, 10.931], [0.215, 10.23, 7.867], [6.41, 5.257, 17.679], [9.564, 5.928, 6.186], [7.344, 0.134, 11.26], [0.152, 10.073, 6.231], [0.9, 2.687, 12.11], [7.898, 4.442, 11.258], [8.408, 1.641, 5.936], [4.251, 2.934, 7.381], [5.741, 6.997, 7.607], [4.222, 9.912, 14.194], [5.97, 5.375, 7.528], [7.142, 5.053, 6.464], [5.598, 5.866, 11.138], [5.689, 0.572, 6.198], [8.088, 7.968, 7.062], [10.138, 7.206, 8.496], [0.061, 1.765, 11.054], [1.884, 4.996, 13.292], [6.414, 4.594, 10.558], [8.391, 1.663, 7.571], [3.989, 2.823, 10.553], [6.766, 9.087, 9.047], [2.854, 0.858, 6.244], [1.548, 0.157, 5.572], [4.211, 0.313, 5.528], [1.081, 0.892, 10.121], [10.038, 7.72, 10.054], [4.668, 7.891, 12.592], [5.521, 3.304, 10.9], [8.777, 9.276, 13.193], [2.91, 4.004, 11.033], [4.683, 4.481, 7.081], [9.287, 5.277, 11.65], [4.426, 8.303, 14.163], [6.893, 8.144, 11.342], [9.482, 2.395, 10.006], [3.076, 2.492, 6.319], [8.078, 2.172, 14.899], [0.294, 4.863, 11.13], [6.43, 4.784, 8.964], [9.078, 6.661, 10.862], [9.149, 4.119, 7.977], [5.975, 7.097, 12.086], [2.651, 0.53, 7.854], [1.548, 5.729, 15.695], [9.586, 7.378, 6.963], [9.504, 0.503, 5.538], [8.792, 3.213, 5.537], [6.974, 1.133, 5.348], [3.74, 1.474, 11.323], [6.045, 9.573, 6.692], [9.622, 9.265, 16.589], [5.433, 1.809, 7.235], [8.686, 4.574, 6.483], [9.724, 0.828, 12.125], [8.264, 0.175, 12.589], [1.571, 4.2, 11.893], [1.196, 0.878, 8.488], [7.533, 1.108, 13.728], [10.424, 8.464, 6.065], [7.122, 3.467, 14.982], [5.024, 1.568, 16.31], [1.445, 2.649, 19.914], [8.242, 6.434, 17.81], [10.148, 1.268, 21.837], [1.548, 1.464, 18.149], [4.925, 7.87, 20.03], [8.386, 2.681, 19.982], [4.858, 1.292, 18.401], [10.16, 4.011, 19.421], [10.105, 9.17, 19.542], [6.667, 9.194, 19.542], [6.648, 5.047, 23.226], [6.599, 2.654, 18.116], [4.9, 8.999, 23.59], [0.142, 9.622, 15.402], [4.9, 7.631, 22.12], [1.404, 5.119, 19.511], [3.144, 3.797, 21.64], [6.648, 6.515, 21.831], [10.152, 3.796, 21.643], [10.148, 5.046, 23.229], [3.146, 1.268, 21.835], [8.31, 1.38, 18.324], [4.896, 3.75, 23.59], [1.401, 8.996, 23.592], [4.95, 5.203, 19.878], [10.147, 6.516, 21.836], [8.36, 5.171, 19.436], [1.4, 3.749, 23.602], [1.398, 0.938, 23.652], [8.398, 0.942, 23.651], [3.319, 7.905, 18.007], [8.395, 6.194, 23.649], [6.655, 3.794, 21.643], [4.899, 0.94, 23.644], [4.883, 2.644, 20.01], [4.899, 2.381, 22.119], [6.656, 9.044, 21.637], [0.566, 0.895, 14.648], [1.398, 7.63, 22.117], [1.397, 6.192, 23.65], [8.399, 7.633, 22.118], [3.174, 4.067, 19.532], [6.636, 7.767, 18.051], [10.062, 5.228, 17.601], [8.374, 10.43, 19.761], [1.306, 7.918, 19.877], [10.148, 10.293, 23.223], [3.079, 9.267, 19.492], [4.887, 10.329, 19.828], [10.104, 2.498, 18.058], [3.15, 6.516, 21.835], [6.651, 10.296, 23.222], [10.15, 9.045, 21.636], [6.543, 0.04, 17.954], [6.645, 4.042, 19.565], [8.467, 7.862, 19.886], [1.398, 2.383, 22.126], [8.4, 2.385, 22.124], [3.148, 10.292, 23.222], [8.404, 3.75, 23.601], [4.021, 4.795, 14.873], [1.532, 1.628, 16.091], [3.147, 5.045, 23.227], [6.652, 1.267, 21.832], [3.173, 0.173, 17.999], [4.9, 6.193, 23.652], [8.402, 8.999, 23.593], [4.916, 6.637, 18.418], [3.148, 9.044, 21.635], [3.258, 2.716, 18.023], [0.253, 9.323, 12.282], [9.839, 10.427, 17.727], [3.506, 5.276, 17.796], [10.167, 4.761, 15.386], [6.165, 10.332, 15.74], [9.654, 2.529, 14.632], [3.382, 0.296, 12.7], [3.167, 7.297, 14.513], [7.706, 7.818, 14.583], [5.1, 3.728, 16.352], [1.536, 0.042, 13.185], [10.01, 7.969, 17.584], [7.536, 5.098, 14.115], [1.254, 10.43, 19.525], [1.54, 6.539, 17.872], [8.381, 6.132, 15.72], [8.012, 1.275, 16.213], [5.738, 8.184, 15.124]]}, "structure_after_r2SCAN": {"cell_angstrom": [10.5, 10.5, 29.0], "elements": "O Si Si Si O O O Si O O O O O O O Si O O Si Si O O Si O O Si O O Si O Si O Si O Si O O O Si O O O O O Si Si O O O Si O O O O Si O O Si O O O O O Si O Si O Si Si Si O O O O O Hf O Hf O O Hf Hf Hf Hf Hf O O O Hf O O O O Hf O Hf O O O O O O O O O O O O O Hf O Hf Hf O Hf Hf O O O O Hf Hf O O O Hf O O Hf O Hf Hf Hf O O O Hf O O O O Hf O O Mg O O Sm Sm O Mg O Mg Sm O O Mg O Sm O O O", "tags": "111010100110101011000100100011101000011111101111011010101000010100111010111121111111212121222221221212221222122122211111211122211122221122122121111111111111111111", "positions_angstrom": [[9.301, 5.095, 13.212], [7.502, 9.155, 10.429], [2.646, 5.649, 14.446], [6.634, 8.382, 7.605], [8.082, 8.981, 15.96], [3.826, 2.789, 8.92], [9.093, 9.02, 10.19], [9.465, 2.589, 8.373], [0.504, 2.255, 7.909], [6.789, 6.517, 13.29], [0.788, 7.979, 10.949], [0.215, 10.23, 7.867], [6.368, 5.236, 17.648], [9.564, 5.928, 6.186], [7.274, 0.031, 11.273], [0.152, 10.073, 6.231], [0.842, 2.603, 12.126], [7.848, 4.36, 11.233], [8.408, 1.641, 5.936], [4.251, 2.934, 7.381], [5.741, 6.997, 7.607], [4.151, 9.808, 14.104], [5.97, 5.375, 7.528], [7.142, 5.053, 6.464], [5.512, 5.745, 11.147], [5.689, 0.572, 6.198], [8.088, 7.968, 7.062], [10.138, 7.206, 8.496], [0.011, 1.684, 11.053], [1.767, 4.961, 13.2], [6.365, 4.513, 10.543], [8.391, 1.663, 7.571], [3.969, 2.74, 10.544], [6.766, 9.087, 9.047], [2.854, 0.858, 6.244], [1.548, 0.157, 5.572], [4.211, 0.313, 5.528], [1.06, 0.854, 10.116], [10.023, 7.647, 10.06], [4.593, 7.786, 12.544], [5.504, 3.204, 10.882], [8.724, 9.167, 13.164], [2.872, 3.893, 11.034], [4.683, 4.481, 7.081], [9.252, 5.178, 11.586], [4.319, 8.194, 14.109], [6.821, 8.017, 11.273], [9.453, 2.341, 9.998], [3.076, 2.492, 6.319], [8.012, 2.065, 14.835], [0.239, 4.736, 11.031], [6.43, 4.784, 8.964], [9.045, 6.565, 10.809], [9.149, 4.119, 7.977], [5.907, 6.996, 12.056], [2.651, 0.53, 7.854], [1.505, 5.599, 15.624], [9.586, 7.378, 6.963], [9.504, 0.503, 5.538], [8.792, 3.213, 5.537], [6.974, 1.133, 5.348], [3.712, 1.367, 11.262], [6.045, 9.573, 6.692], [9.541, 9.237, 16.538], [5.433, 1.809, 7.235], [8.686, 4.574, 6.483], [9.663, 0.743, 12.105], [8.217, 0.072, 12.577], [1.507, 4.108, 11.838], [1.196, 0.878, 8.488], [7.444, 0.974, 13.712], [10.424, 8.464, 6.065], [7.102, 3.383, 14.891], [4.912, 1.517, 16.275], [1.37, 2.612, 19.856], [8.176, 6.384, 17.762], [10.08, 1.235, 21.783], [1.475, 1.447, 18.092], [4.871, 7.84, 19.983], [8.328, 2.655, 19.927], [4.787, 1.26, 18.36], [10.09, 3.981, 19.379], [10.032, 9.147, 19.495], [6.609, 9.168, 19.498], [6.58, 5.014, 23.172], [6.529, 2.625, 18.076], [4.831, 8.966, 23.536], [0.083, 9.573, 15.358], [4.831, 7.598, 22.066], [1.353, 5.08, 19.461], [3.076, 3.764, 21.586], [6.58, 6.482, 21.777], [10.083, 3.764, 21.589], [10.079, 5.013, 23.175], [3.078, 1.235, 21.781], [8.234, 1.353, 18.278], [4.827, 3.717, 23.536], [1.332, 8.963, 23.538], [4.884, 5.182, 19.831], [10.079, 6.483, 21.782], [8.287, 5.148, 19.412], [1.332, 3.716, 23.548], [1.329, 0.906, 23.598], [8.33, 0.909, 23.597], [3.313, 7.92, 17.951], [8.326, 6.161, 23.595], [6.587, 3.762, 21.589], [4.831, 0.907, 23.59], [4.806, 2.619, 19.956], [4.83, 2.348, 22.065], [6.587, 9.011, 21.583], [0.548, 0.815, 14.572], [1.329, 7.598, 22.063], [1.329, 6.159, 23.596], [8.33, 7.6, 22.064], [3.115, 4.042, 19.483], [6.588, 7.752, 18.002], [9.976, 5.198, 17.595], [8.318, 10.41, 19.725], [1.253, 7.906, 19.831], [10.08, 10.26, 23.169], [3.009, 9.25, 19.445], [4.812, 10.302, 19.785], [10.031, 2.496, 17.976], [3.082, 6.484, 21.781], [6.582, 10.263, 23.168], [10.082, 9.012, 21.582], [6.483, 0.022, 17.938], [6.581, 4.017, 19.519], [8.402, 7.84, 19.848], [1.329, 2.35, 22.072], [8.332, 2.352, 22.07], [3.079, 10.259, 23.168], [8.335, 3.718, 23.547], [3.953, 4.777, 14.677], [1.453, 1.63, 16.013], [3.079, 5.012, 23.173], [6.584, 1.234, 21.778], [3.094, 0.156, 17.956], [4.832, 6.16, 23.598], [8.333, 8.966, 23.539], [4.876, 6.625, 18.37], [3.079, 9.011, 21.581], [3.176, 2.7, 17.966], [0.18, 9.169, 12.308], [9.753, 10.402, 17.668], [3.489, 5.247, 17.722], [10.099, 4.56, 15.382], [6.056, 10.249, 15.659], [9.586, 2.359, 14.518], [3.315, 0.115, 12.559], [3.004, 7.256, 14.424], [7.623, 7.699, 14.587], [4.97, 3.725, 16.292], [1.489, -0.078, 13.114], [9.919, 7.947, 17.532], [7.502, 5.0, 14.006], [1.169, 10.412, 19.456], [1.482, 6.541, 17.785], [8.31, 6.047, 15.674], [7.948, 1.241, 16.188], [5.598, 8.019, 15.1]]}, "notes_on_the_results": {"known_limit": "Where our DFT code holds a lanthanide's 4f shell in the core, it uses pslibrary's PAW files with an added f projector. That projector was set by agreement with VASP, so a repeat in VASP isn't wholly independent. "}, "run_times": ["melt and quench of 2 cells with the learned potential PET-MAD, 64 runs (162 atoms): 2,073 to 5,385 s each on 4 vCPUs (AMD EPYC, Intel Xeon).", "r²SCAN relaxation in our DFT code, 128 runs (162 atoms): 126 to 837 s each on 16 vCPUs (AMD EPYC, Intel Xeon).", "HSE06 single point in our DFT code, 4 runs (162 atoms): 454 to 574 s each on 16 vCPUs (AMD EPYC)."]}